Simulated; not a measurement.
{"material": "amorphous SiO₂/largely crystalline HfO₂ with an oxide layer of 50% Ga and 50% Po", "family": "dipole layers between amorphous silica and largely crystalline hafnia", "design": {"dopant": "Ga", "codopant": "Po", "share": 50}, "added_cations_1e14_per_cm2": {"Ga": 3.63, "Po": 3.63}, "method": "Learned potentials made this structure. NEP89 quenched the two films, and PET-MAD relaxed them, and then, with every mass set to 25 u, melted the middle of the stack at 5000 K, held it at 3200 K for 4.5 ps, cooled it to 1400 K in 9 ps and then to 100 K, and relaxed it. r²SCAN at 500 eV (PAW, Γ point, dipole correction) then relaxed it for up to 12 steps, towards 0.12 eV/Å. Atoms tagged 0 stayed where the potentials put them, and those tagged 2 moved as one body. The undoped stacks' and crystalline oxides' values were calculated beforehand in the DFT code, with the same PAW files. A threshold shift is the vacuum step of a blank, which is the same stack with a layer of HfO₂, less this stack's.", "check_against_measurements": "This method missed its check: for six elements, differences between mean shifts were 0.32 V off, where 0.25 was allowed and predicting no change gives 0.44. That supports a large change's direction, and not its size. The other quantities are unchecked. No measured shift was compared for Ga. No measured shift was compared for Po.", "limits": "There is no silicon channel, gate metal or fixed charge, and the layer was put at the interface by hand. The potentials have no explicit long-range electrostatics. PET-MAD's energies favour large dipoles more than r²SCAN's do, so it probably exaggerates differences between layers. The slab's free faces can set its gap. The melt's height is fixed by an assumed volume for each oxide, which the added thickness mostly repeats.", "note": "This is one small glass. Its step scatters from glass to glass by 0.6 to 1.2 V, depending on the layer, so only the mean of many is a prediction. A state's shares are as the DFT code divides it among the atoms, and another division would give other shares.", "zero_of_the_shifts": "The blank only adds HfO₂ to HfO₂, which should shift nothing, yet its vacuum step lies 0.26 ± 0.05 V from that of the stack with no layer, for an unknown cause. So the zero of these shifts is unsure by about that much, and those from the blank were mostly more negative than the measured ones.", "threshold_shift_of_all_cells_V": {"mean": -0.516, "standard_error": 0.066, "cells": 127, "mean_from_the_stack_with_no_layer": -0.252}, "r2SCAN": {"vacuum_step_hafnia_less_silica_eV": 0.569, "slab_gap_eV": 1.931, "highest_filled_state_shares": {"O": 0.95, "Si": 0.0, "Hf": 0.04, "Ga": 0.01, "Po": 0.0}, "lowest_empty_state_shares": {"O": 0.43, "Si": 0.04, "Hf": 0.0, "Ga": 0.0, "Po": 0.53}, "threshold_shift_V": -2.114, "largest_force_left_eV_per_angstrom": 0.204, "dopants": {"Ga": {"effective_coordination_number": 3.95, "oxygen_bond_angstrom": 1.855, "share_of_its_oxygens_on_Si": 0.21, "share_of_its_oxygens_on_Hf": 0.64}, "Po": {"effective_coordination_number": 3.61, "oxygen_bond_angstrom": 2.064, "share_of_its_oxygens_on_Si": 0.47, "share_of_its_oxygens_on_Hf": 0.4}}, "Si_O_Si_bridges": 41, "oxygens_on_one_Si": 14, "O_O_bonds": 0}, "structure_from_the_learned_potentials": {"cell_angstrom": [10.5, 10.5, 29.0], "elements": "O Si Si Si O O O Si O O O O O O O Si O O Si Si O O Si O O Si O O Si O Si O Si O Si O O O Si O O O O O Si Si O O O Si O O O O Si O O Si O O O O O Si O Si O Si Si Si O O O O O Hf O Hf O O Hf Hf Hf Hf Hf O O O Hf O O O O Hf O Hf O O O O O O O O O O O O O Hf O Hf Hf O Hf Hf O O O O Hf Hf O O O Hf O O Hf O Hf Hf Hf O O O Hf O O O O Hf O O Ga O O Ga O O O O O O O Po O O Ga Ga O Po Po O O Po", "tags": "1110101001101010110001001000111010000111111011110110101010000101001110101111211111112121212222212212122212221221222111112111222111222211221221211111111111111111111111", "positions_angstrom": [[0.273, 0.248, 14.344], [6.641, 8.567, 10.406], [5.164, 8.375, 14.293], [6.634, 8.382, 7.401], [8.274, 4.968, 16.046], [3.826, 2.789, 8.716], [7.923, 8.34, 11.397], [9.465, 2.589, 8.168], [0.504, 2.255, 7.704], [1.979, 9.1, 15.194], [5.022, 1.032, 13.132], [0.215, 10.23, 7.662], [4.175, 9.033, 13.123], [9.564, 5.928, 5.981], [3.513, 0.32, 11.1], [0.152, 10.073, 6.026], [2.608, 2.897, 10.885], [6.785, 4.94, 11.524], [8.408, 1.641, 5.732], [4.251, 2.934, 7.176], [5.741, 6.997, 7.402], [7.671, 2.518, 11.845], [5.97, 5.375, 7.323], [7.142, 5.053, 6.26], [8.531, 5.812, 9.815], [5.689, 0.572, 5.994], [8.088, 7.968, 6.857], [10.138, 7.206, 8.291], [2.272, 1.33, 11.063], [2.866, 1.173, 14.878], [6.943, 5.634, 10.098], [8.391, 1.663, 7.366], [3.927, 3.459, 10.184], [6.766, 9.087, 8.843], [2.854, 0.858, 6.039], [1.548, 0.157, 5.367], [4.211, 0.313, 5.324], [1.287, 0.848, 9.871], [10.009, 6.35, 9.676], [1.826, 7.047, 12.797], [3.776, 5.11, 10.116], [10.157, 3.536, 12.091], [10.372, 7.191, 10.988], [4.683, 4.481, 6.876], [1.678, 0.174, 15.28], [7.818, 8.487, 13.049], [5.917, 3.442, 13.615], [9.304, 2.433, 9.769], [3.076, 2.492, 6.114], [9.234, 2.399, 11.418], [0.818, 5.306, 9.516], [6.43, 4.784, 8.759], [2.293, 7.838, 10.321], [9.149, 4.119, 7.772], [1.183, 7.894, 11.612], [2.651, 0.53, 7.65], [9.595, 0.89, 11.928], [9.586, 7.378, 6.758], [9.504, 0.503, 5.333], [8.792, 3.213, 5.333], [6.974, 1.133, 5.143], [5.217, 3.035, 11.011], [6.045, 9.573, 6.488], [6.394, 3.464, 12.084], [5.433, 1.809, 7.03], [8.686, 4.574, 6.278], [1.557, 1.295, 12.477], [0.336, 0.276, 12.737], [4.623, 10.288, 12.157], [1.196, 0.878, 8.283], [10.193, 2.158, 18.338], [10.424, 8.464, 5.861], [6.581, 5.305, 17.931], [0.388, 3.28, 15.135], [8.436, 10.372, 20.113], [8.544, 6.038, 17.88], [10.122, 1.234, 22.042], [1.602, 1.276, 18.536], [8.435, 5.082, 19.731], [1.277, 5.11, 19.846], [4.885, 1.574, 18.266], [6.571, 3.892, 16.475], [10.078, 8.935, 19.677], [6.802, 9.131, 19.807], [6.622, 5.013, 23.43], [2.838, 5.352, 17.934], [4.873, 8.965, 23.795], [2.623, 7.94, 18.064], [4.873, 7.597, 22.324], [6.113, 7.029, 10.163], [3.117, 3.763, 21.845], [6.622, 6.481, 22.036], [10.125, 3.762, 21.848], [10.121, 5.012, 23.433], [3.12, 1.234, 22.039], [8.349, 1.19, 18.519], [4.869, 3.716, 23.795], [1.374, 8.962, 23.796], [3.122, 2.677, 18.15], [10.121, 6.482, 22.04], [2.804, 3.774, 13.624], [1.374, 3.715, 23.807], [1.371, 0.904, 23.857], [8.372, 0.908, 23.856], [7.542, 10.088, 13.159], [8.368, 6.16, 23.854], [6.629, 3.76, 21.847], [4.873, 0.906, 23.849], [4.791, 5.106, 19.999], [4.872, 2.347, 22.324], [6.629, 9.01, 21.841], [4.178, 2.589, 14.486], [1.371, 7.596, 22.322], [1.37, 6.158, 23.854], [8.372, 7.599, 22.322], [10.142, 3.796, 19.684], [10.099, 4.65, 17.776], [1.424, 2.603, 20.202], [9.506, 9.937, 18.008], [1.332, 7.777, 20.269], [10.122, 10.259, 23.428], [3.01, 8.971, 19.624], [1.204, 10.228, 19.723], [4.203, 7.259, 15.012], [3.123, 6.482, 22.04], [6.624, 10.262, 23.426], [10.124, 9.011, 21.84], [8.381, 2.538, 20.148], [6.515, 4.2, 19.786], [8.268, 7.791, 20.07], [1.371, 2.349, 22.331], [8.374, 2.351, 22.329], [3.121, 10.258, 23.426], [8.377, 3.716, 23.806], [8.146, 2.414, 16.456], [8.235, 10.377, 16.006], [3.121, 5.011, 23.431], [6.625, 1.233, 22.037], [5.305, 1.974, 16.189], [4.873, 6.159, 23.857], [8.375, 8.965, 23.798], [3.103, 4.107, 19.66], [3.121, 9.01, 21.84], [4.889, 2.51, 20.142], [3.425, 5.584, 16.246], [4.947, 8.317, 20.096], [6.423, 0.166, 18.507], [1.489, 6.569, 18.624], [6.446, 7.718, 13.54], [7.945, 7.749, 16.962], [6.572, 2.835, 18.271], [10.27, 7.312, 18.232], [1.227, 0.542, 16.763], [1.885, 5.958, 15.274], [4.649, 4.346, 15.766], [2.54, 6.291, 9.059], [5.685, 9.632, 11.118], [5.648, 9.593, 15.265], [2.41, 7.556, 14.468], [9.582, 3.564, 16.348], [0.804, 9.375, 12.049], [9.463, 8.789, 16.135], [0.949, 4.513, 13.657], [3.522, 0.183, 18.705], [9.063, 8.088, 13.972], [6.887, 0.664, 14.73]]}, "structure_after_r2SCAN": {"cell_angstrom": [10.5, 10.5, 29.0], "elements": "O Si Si Si O O O Si O O O O O O O Si O O Si Si O O Si O O Si O O Si O Si O Si O Si O O O Si O O O O O Si Si O O O Si O O O O Si O O Si O O O O O Si O Si O Si Si Si O O O O O Hf O Hf O O Hf Hf Hf Hf Hf O O O Hf O O O O Hf O Hf O O O O O O O O O O O O O Hf O Hf Hf O Hf Hf O O O O Hf Hf O O O Hf O O Hf O Hf Hf Hf O O O Hf O O O O Hf O O Ga O O Ga O O O O O O O Po O O Ga Ga O Po Po O O Po", "tags": "1110101001101010110001001000111010000111111011110110101010000101001110101111211111112121212222212212122212221221222111112111222111222211221221211111111111111111111111", "positions_angstrom": [[0.015, 0.1, 14.229], [6.594, 8.526, 10.397], [5.019, 8.199, 14.209], [6.634, 8.382, 7.401], [7.983, 4.772, 16.027], [3.826, 2.789, 8.716], [7.864, 8.244, 11.37], [9.465, 2.589, 8.168], [0.504, 2.255, 7.704], [1.731, 8.885, 14.979], [4.843, 0.914, 13.089], [0.215, 10.23, 7.662], [4.057, 8.888, 13.027], [9.564, 5.928, 5.981], [3.387, 0.186, 11.053], [0.152, 10.073, 6.026], [2.531, 2.79, 10.853], [6.716, 4.886, 11.534], [8.408, 1.641, 5.732], [4.251, 2.934, 7.176], [5.741, 6.997, 7.402], [7.565, 2.454, 11.823], [5.97, 5.375, 7.323], [7.142, 5.053, 6.26], [8.481, 5.783, 9.803], [5.689, 0.572, 5.994], [8.088, 7.968, 6.857], [10.138, 7.206, 8.291], [2.18, 1.235, 11.061], [2.601, 0.966, 14.818], [6.898, 5.607, 10.123], [8.391, 1.663, 7.366], [3.844, 3.413, 10.208], [6.766, 9.087, 8.843], [2.854, 0.858, 6.039], [1.548, 0.157, 5.367], [4.211, 0.313, 5.324], [1.204, 0.786, 9.852], [9.966, 6.293, 9.646], [1.74, 6.88, 12.762], [3.652, 5.058, 10.158], [10.062, 3.411, 12.063], [10.332, 7.086, 10.972], [4.683, 4.481, 6.876], [1.41, -0.061, 15.154], [7.718, 8.305, 13.036], [5.792, 3.315, 13.635], [9.234, 2.417, 9.74], [3.076, 2.492, 6.114], [9.118, 2.313, 11.38], [0.775, 5.253, 9.45], [6.43, 4.784, 8.759], [2.256, 7.765, 10.344], [9.149, 4.119, 7.772], [1.126, 7.79, 11.623], [2.651, 0.53, 7.65], [9.458, 0.772, 11.783], [9.586, 7.378, 6.758], [9.504, 0.503, 5.333], [8.792, 3.213, 5.333], [6.974, 1.133, 5.143], [5.128, 3.004, 11.034], [6.045, 9.573, 6.488], [6.301, 3.406, 12.118], [5.433, 1.809, 7.03], [8.686, 4.574, 6.278], [1.396, 1.19, 12.43], [0.165, 0.161, 12.639], [4.501, 10.167, 12.117], [1.196, 0.878, 8.283], [9.879, 1.688, 18.194], [10.424, 8.464, 5.861], [6.283, 4.913, 17.924], [0.153, 3.128, 15.048], [8.156, 9.761, 19.985], [8.231, 5.68, 17.968], [9.837, 0.61, 21.897], [1.329, 0.733, 18.446], [8.137, 4.51, 19.696], [0.961, 4.545, 19.798], [4.63, 1.066, 18.118], [6.301, 3.623, 16.371], [9.861, 8.398, 19.589], [6.519, 8.541, 19.626], [6.337, 4.389, 23.286], [2.451, 4.731, 17.857], [4.588, 8.341, 23.65], [2.435, 7.293, 17.885], [4.588, 6.973, 22.18], [6.046, 6.994, 10.132], [2.833, 3.138, 21.7], [6.337, 5.856, 21.891], [9.84, 3.138, 21.703], [9.836, 4.387, 23.289], [2.835, 0.609, 21.895], [8.105, 0.612, 18.454], [4.584, 3.091, 23.65], [1.09, 8.337, 23.652], [2.845, 2.116, 18.041], [9.836, 5.857, 21.896], [2.579, 3.562, 13.546], [1.089, 3.09, 23.662], [1.086, 0.28, 23.712], [8.087, 0.284, 23.711], [7.551, 9.904, 13.24], [8.083, 5.535, 23.709], [6.344, 3.136, 21.703], [4.588, 0.282, 23.704], [4.47, 4.516, 19.882], [4.588, 1.723, 22.179], [6.344, 8.386, 21.697], [3.942, 2.352, 14.412], [1.086, 6.972, 22.177], [1.086, 5.534, 23.71], [8.088, 6.974, 22.178], [9.832, 3.255, 19.576], [9.778, 4.261, 17.741], [1.126, 2.022, 20.069], [9.435, 9.516, 17.964], [1.088, 7.201, 20.105], [9.837, 9.634, 23.283], [2.779, 8.398, 19.443], [1.004, 9.652, 19.627], [4.085, 7.066, 14.909], [2.839, 5.858, 21.895], [6.339, 9.637, 23.282], [9.839, 8.386, 21.696], [8.083, 1.94, 20.029], [6.214, 3.637, 19.679], [7.998, 7.174, 19.84], [1.086, 1.725, 22.186], [8.089, 1.727, 22.184], [2.836, 9.634, 23.282], [8.092, 3.092, 23.661], [7.849, 2.191, 16.058], [7.983, 10.118, 16.162], [2.836, 4.386, 23.287], [6.341, 0.608, 21.892], [5.075, 1.648, 16.032], [4.589, 5.534, 23.712], [8.09, 8.34, 23.653], [2.784, 3.525, 19.572], [2.836, 8.386, 21.695], [4.649, 1.916, 19.984], [3.162, 5.311, 16.316], [4.679, 7.746, 19.921], [6.151, -0.334, 18.422], [1.184, 5.99, 18.535], [6.296, 7.567, 13.421], [7.627, 7.482, 17.074], [6.334, 2.374, 18.079], [10.044, 6.87, 18.077], [0.913, 0.164, 16.633], [1.712, 5.755, 15.254], [4.365, 4.084, 15.736], [2.489, 6.257, 9.092], [5.624, 9.587, 11.091], [5.491, 9.375, 15.217], [2.307, 7.319, 14.457], [9.285, 3.329, 16.214], [0.699, 9.272, 11.985], [9.156, 8.427, 16.169], [0.772, 4.366, 13.642], [3.265, -0.38, 18.502], [8.897, 7.749, 13.962], [6.757, 0.481, 14.781]]}, "run_times": ["melt and quench of 2 cells with the learned potential PET-MAD, 64 runs (166 atoms): 2,006 to 6,921 s each on 4 vCPUs (AMD EPYC, Intel Xeon).", "r²SCAN relaxation, 128 runs (166 atoms): 451 to 1,874 s each on 16 vCPUs (AMD EPYC, Intel Xeon).", "HSE06 single point, 4 runs (166 atoms): 658 to 1,834 s each on 16 vCPUs (AMD EPYC, Intel Xeon)."]}